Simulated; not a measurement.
{"formula": "K2ZrS4", "space_group": "Pbca", "property": "band gap", "method": {"name": "HSE06, without phonons or spin–orbit coupling, but for the values that name the coupling", "program": "dft", "known_error": "In our tests on 150 semiconductors to which it gave 1 to 4 eV, HSE06 missed the measured gap by 0.3 eV on average, and was up to about 1 eV too narrow in ionic ones."}, "structure": {"cell": {"a": 6.714, "b": 22.789, "c": 9.432}, "sites": [["K", "8c", 0.0619, 0.1972, 0.0659], ["K", "8c", 0.2053, 0.5317, 0.3563], ["Zr", "8c", 0.0551, 0.1323, 0.6698], ["S", "8c", 0.0698, 0.161, 0.4052], ["S", "8c", 0.116, 0.5884, 0.0519], ["S", "8c", 0.1302, 0.5662, 0.6639], ["S", "8c", 0.2087, 0.7071, 0.769]], "relaxed_in": "r²SCAN+rVV10", "starting_structure": "a calculated one from the Materials Project"}, "values": {"band_gap_eV": 2.82, "gap_type": "direct", "valence_top_at": "Γ", "conduction_bottom_at": "Γ", "least_direct_gap_eV": 2.82, "band_gap_with_spin_orbit_eV": 2.81}, "ground_state": {"method": "r²SCAN+rVV10", "program": "dft", "energy_above_hull_meV_per_atom": 0, "band_gap_eV": 2.22, "magnetic_order": "none"}, "notes_on_the_results": {"notes": ["The gap with spin–orbit coupling is HSE06's, less the 0.01 eV that the coupling takes from the gap in r²SCAN on this structure."]}, "run_times": {"this_property": ["HSE06 single point with band energies (56 atoms, 4 k-points, bands at 7 k-points): 60 s on 32 vCPUs (AMD EPYC).", "r²SCAN single point, 2 runs (56 atoms): 12 s (8 k-points) and 23 s (30 k-points) on 16 vCPUs (AMD EPYC).", "r²SCAN single point with band energies, 3 runs (56 atoms, 8 k-points): from 16 s (bands at 6 k-points) to 42 s (bands at 39 k-points) on 16 vCPUs (AMD EPYC), summing to 84 s.", "r²SCAN+SOC single point with band energies (56 atoms, 8 k-points, with a search for the band edges over many further k-points): 76 s on 16 vCPUs (AMD EPYC).", "Together these used 84 vCPU-minutes.", "Of these, the runs added for a study of the band edges with spin–orbit coupling (methods run: r²SCAN, r²SCAN+SOC) used 52 vCPU-minutes.", "A calculation may also rest on runs that weren't added for it."]}}